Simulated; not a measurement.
{"formula": "Sr2AgCuSe2F2", "space_group": "P-4m2", "property": "piezoelectric response", "method": {"name": "r²SCAN, from the Berry phases and stresses of strained cells, the Born charges and the vibrations at Γ, at 0 K", "program": "dft", "known_error": "In our tests of r²SCAN on three crystals like wurtzite, d₃₃ was 2 to 20% from the measured one, and a soft crystal's coefficients, or those whose electrons' and atoms' parts largely cancel, can be much further off."}, "notes": ["The remaining notes are on the crystal's structure and ground state.", "r²SCAN puts Cu's and Ag's filled d levels too high, so such a compound's gap is typically 0.6 to 1.1 eV too narrow, and can close."], "structure": {"cell": {"a": 4.11, "c": 9.107}, "sites": [["Ag", "1a", 0, 0, 0], ["Sr", "2g", 0, 0.5, 0.3463], ["Cu", "1b", 0.5, 0.5, 0], ["Se", "2g", 0, 0.5, 0.815], ["F", "1c", 0.5, 0.5, 0.5], ["F", "1d", 0, 0, 0.5]], "relaxed_in": "r²SCAN", "starting_structure": "a calculated one from the Open Quantum Materials Database"}, "values": {"largest_longitudinal_e_C_per_m2": null, "largest_longitudinal_d_pC_per_N": null, "largest_shear_d_pC_per_N": null, "size_of_hydrostatic_d_pC_per_N": null, "largest_longitudinal_g_mV_m_per_N": null, "largest_thickness_coupling_k2_percent": null, "largest_shear_thickness_coupling_k2_percent": null, "largest_clamped_film_e31f_C_per_m2": null, "largest_harvesting_figure_GPa": null, "e_C_per_m2": null, "d_pC_per_N": null}, "ground_state": {"method": "r²SCAN", "program": "dft", "energy_above_hull_meV_per_atom": 29, "magnetic_order": "none"}, "notes_on_the_results": {"notes": ["No reliable coefficients were found. A vibration at Γ is imaginary, at 22i cm⁻¹, so in r²SCAN the crystal would distort, unless zero-point motion or heat holds it. The response to a strain is given only at a minimum. That vibration's kinetic energy is 32% Se, 28% Ag, 27% Cu and 11% Sr. Moving the atoms along the vibration at 22i cm⁻¹ would lower the space group to Pm or C2, or further, depending on how its components are combined."]}, "run_times": {"this_property": ["r²SCAN DFPT Γ-point phonons, permittivity and Born charges with their ground state (8 atoms, 100 k-points, further k-points of its own for the field's response): 36 s on 16 vCPUs (AMD EPYC).", "r²SCAN DFPT Γ-point phonons with their ground state (8 atoms, 384 k-points): 42 s on 16 vCPUs (AMD EPYC).", "Together these used 21 vCPU-minutes."]}}